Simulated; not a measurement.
{"formula": "Ba4GeP4", "space_group": "P-43n", "property": "piezoelectric response", "method": {"name": "r²SCAN+rVV10, from the Berry phases and stresses of strained cells, the Born charges and the vibrations at Γ, at 0 K, with the response to a field in r²SCAN", "program": "dft", "known_error": "In our tests of r²SCAN on three crystals like wurtzite, d₃₃ was 2 to 20% from the measured one, and a soft crystal's coefficients, or those whose electrons' and atoms' parts largely cancel, can be much further off."}, "notes": ["The coefficients are the independent ones of one domain, in Voigt's notation, with x along a and y in the plane of a and b. e is for a held strain, and d for a free crystal. Both change sign in the inverted crystal.", "The remaining notes are on the crystal's structure and ground state.", "The gap in r²SCAN+rVV10 is typically 20 to 30% too narrow, by our tests."], "structure": {"cell": {"a": 13.096}, "sites": [["Ba", "8e", 0.1451, 0.1451, 0.1451], ["Ba", "24i", 0.0949, 0.3549, 0.8675], ["Ge", "2a", 0, 0, 0], ["Ge", "6c", 0.25, 0.5, 0], ["P", "8e", 0.3956, 0.3956, 0.3956], ["P", "24i", 0.1035, 0.3489, 0.6119]], "relaxed_in": "r²SCAN+rVV10", "starting_structure": "a calculated one from the Materials Project"}, "values": {"largest_longitudinal_e_C_per_m2": 0.1, "largest_longitudinal_d_pC_per_N": 2.8, "largest_shear_d_pC_per_N": 4.8, "size_of_hydrostatic_d_pC_per_N": 0.0, "largest_longitudinal_g_mV_m_per_N": 17.0, "largest_thickness_coupling_k2_percent": 0.1, "largest_shear_thickness_coupling_k2_percent": 0.3, "largest_clamped_film_e31f_C_per_m2": 0.12, "largest_harvesting_figure_GPa": 0.09, "e_C_per_m2": {"e14": 0.09}, "d_pC_per_N": {"d14": 4.8}, "elastic_constants_GPa": {"C11": 88.9, "C12": 22.9, "C44": 18.3}}, "ground_state": {"method": "r²SCAN+rVV10", "program": "dft", "energy_above_hull_meV_per_atom": 0, "magnetic_order": "none"}, "notes_on_the_results": {"notes": ["The longitudinal e is largest in size along [111], at +0.10 C/m². Of that, −0.11 comes from the electrons with the atoms held, and +0.21 from the atoms' shifts, to which the vibration at 132 cm⁻¹ (43% P, 32% Ba and 25% Ge, by kinetic energy) gives +0.30.", "A plate's most nearly longitudinal thickness vibration has a coupling k² of up to 0.1%, with the plate's normal along [111]. Along it, the static permittivity with the cell held is 18.4, and the stiffness against stretching is 69 GPa. A shear thickness vibration's k² is up to 0.3%, with the normal along [110]. Its motion is along (x, y, z) = (0.00, 0.00, 1.00), with an e of 0.09 C/m² in size and a stiffness at zero field of 18.3 GPa. The static permittivity along that normal is 18.4.", "In a film that its substrate holds in the plane, the transverse coefficient e₃₁,f, which is the charge on its faces for a stretch in the plane, is up to 0.12 C/m² in size, with the film's normal along (x, y, z) = (0.40, 0.40, 0.82). With that normal, e₃₁,f is −0.12 C/m² for a stretch along (x, y, z) = (0.71, −0.71, 0.00), against −0.04 for one across that. Of the −0.12, +0.12 comes from the electrons with the atoms held, and −0.24 from the atoms' shifts, to which the vibration at 132 cm⁻¹ (43% P, 32% Ba and 25% Ge, by kinetic energy) gives −0.35. The harvesting figure e₃₁,f²/ε is up to 0.09 GPa, with the normal along (x, y, z) = (0.40, 0.40, 0.82), where the film's relative permittivity is 18.4.", "In size, the largest longitudinal d is 2.8 pC/N, along [111]. The largest voltage coefficient g of a plate with electrodes on its faces, which is d over the free crystal's permittivity, both along its normal, is 17.0 mV m/N, along [111]. The largest shear coefficient of any cut is 4.8 pC/N in size, with the field along [001], and the shear in the plane normal to the field. The crystal isn't polar, so an equal pressure on all sides gives no polarisation."]}, "run_times": {"this_property": ["r²SCAN+rVV10 finite-difference Γ-point phonons with their ground state (72 atoms, 3×3×3 k-mesh): 40 min on 16 vCPUs (Intel Xeon).", "r²SCAN DFPT permittivity and Born charges with their ground state (72 atoms, 3×3×3 k-mesh, further k-points of its own for the field's response): 2.0 min on 16 vCPUs (AMD EPYC).", "r²SCAN+rVV10 single point with Berry-phase polarisation, 3 runs (72 atoms, 3×3×3 k-mesh): 32 s to 1.8 min each on 16 vCPUs, summing to 3.5 min.", "Together these used 12 vCPU-hours."]}}